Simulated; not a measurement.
{"formula": "CaAu3Al3", "space_group": "P2_1/m", "property": "relaxed structure and formation energy", "method": {"name": "r²SCAN", "program": "our DFT code", "known_error": "On alloys and other crystals with few anions or none in our tests, it missed measured formation enthalpies by 0.05 eV per atom and volumes by 1.5% on average. Its competing phases and elements may have used any of our builds. Put on one zero, their energies agreed within 0.13 meV per atom in nine of ten, but about one magnetic run in fifty ended in another state."}, "notes": ["A learned potential took the relaxation's first steps, and DFT finished it. No distortion of lower symmetry was looked for, except any that an order of spins or orbitals brings, so the crystal may be unstable against one.", "The values with spin–orbit coupling rest on a further run, with no atom moved. All the others leave it out. In our tests on six compounds, our DFT code and VASP differed by 0.01 eV per atom on average in the coupling's effect on the formation energy.", "The hull is built from a list of measured and predicted phases of these elements, in the same method. Most of those were relaxed by a learned potential and then loosely by DFT, which in a few left the potential's cell as it was.", "In our tests the cohesive energies of 22 transition metals missed by 0.4 eV per atom on average, and a compound carries its elements' errors in proportion.", "The states at the Fermi level are averaged over about 0.1 eV.", "A label such as Au1 counts that element's sites, in the structure's order.", "The formation energy is relative to fcc Ca, fcc Au and fcc Al.", "Our list of phases has no other structure of this formula, so none was compared."], "structure": {"cell": {"a": 7.844, "b": 4.55, "c": 8.515, "beta": 117.88}, "sites": [["Ca", "2e", 0.08, 0.25, 0.3524], ["Au", "2e", 0.2768, 0.25, 0.7691], ["Au", "2e", 0.6226, 0.25, 0.379], ["Au", "2e", 0.8759, 0.25, 0.9208], ["Al", "2e", 0.2661, 0.25, 0.0714], ["Al", "2e", 0.5524, 0.25, 0.6421], ["Al", "2e", 0.6287, 0.25, 0.0671]], "relaxed_in": "r²SCAN", "before_relaxation": {"source": "a calculated one from the Alexandria database", "space_group": "P2_1/m", "cell": {"a": 7.82, "b": 4.642, "c": 8.518, "beta": 117.29}, "sites": [["Ca", "2e", 0.0801, 0.25, 0.3524], ["Au", "2e", 0.2731, 0.25, 0.77], ["Au", "2e", 0.6252, 0.25, 0.3814], ["Au", "2e", 0.8764, 0.25, 0.9182], ["Al", "2e", 0.2676, 0.25, 0.0763], ["Al", "2e", 0.5492, 0.25, 0.6437], ["Al", "2e", 0.629, 0.25, 0.066]]}}, "values": {"formation_energy_eV_per_atom": -0.561, "energy_above_hull_meV_per_atom": 73, "cohesive_energy_eV_per_atom": 3.87, "band_gap_eV": 0.0, "states_at_fermi_level_per_eV_per_atom": 0.36, "unenhanced_sommerfeld_coefficient_mJ_per_K2_per_mol_of_atoms": 0.85, "density_g_per_cm3": 8.8, "volume_Å3_per_atom": 19.19, "magnetic_order": "none", "formation_energy_with_spin_orbit_eV_per_atom": -0.592, "band_gap_with_spin_orbit_eV": 0.0, "states_at_fermi_level_with_spin_orbit_per_eV_per_atom": 0.36, "dimensions_of_bonding": 3, "is_polar": false, "nearest_neighbours_Å": {"Au–Al": 2.54, "Ca–Au": 3.14}, "neighbours": {"Ca": "9 Au at 3.14 to 3.70 Å, 5 Al at 3.22 to 3.66 Å and 2 Ca at 4.00 Å", "Au1": "5 Al at 2.59 to 2.83 Å, 2 Au at 2.88 Å and 3 Ca (1 at 3.14 and 2 at 3.37 Å)", "Au2": "5 Al at 2.54 to 2.80 Å, 2 Au at 2.88 Å and 3 Ca (2 at 3.30 and 1 at 3.70 Å)", "Au3": "5 Al at 2.54 to 2.75 Å, 2 Au at 2.89 Å and 3 Ca (1 at 3.25 and 2 at 3.39 Å)", "Al1": "5 Au at 2.55 to 2.80 Å, 5 Al (3 at 2.86 and 2 at 3.15 Å) and 1 Ca at 3.34 Å", "Al2": "5 Au (2 at 2.54, 2 at 2.62 and 1 at 2.83 Å), 5 Al (2 at 3.14, 2 at 3.15 and 1 at 3.38 Å) and 3 Ca (1 at 3.36 and 2 at 3.66 Å)", "Al3": "5 Au at 2.59 to 2.75 Å, 5 Al (3 at 2.86 and 2 at 2.90 Å) and 1 Ca at 3.22 Å"}, "lowest_mixture_of_other_formulas": [{"formula": "Ca4Au9Al13", "space_group": "P-6m2", "share_of_atoms": 0.429, "formation_energy_eV_per_atom": -0.639, "structure_is_by_analogy": true}, {"formula": "Ca2Au6Al3", "space_group": "R-3c", "share_of_atoms": 0.423, "formation_energy_eV_per_atom": -0.683, "structure_is_from": "OQMD"}, {"formula": "AuAl2", "space_group": "Fm-3m", "share_of_atoms": 0.148, "formation_energy_eV_per_atom": -0.483, "structure_is_from": "the Materials Project"}], "energy_above_that_mixture_meV_per_atom": 73}, "notes_on_the_results": {"notes": ["No lower state came from starting with parallel spins."]}, "run_times": {"relaxation_and_ground_state": ["The learned potential PET-MAD, first guess at the structure, which DFT may not use (14 atoms): 14 s on 4 vCPUs (AMD EPYC).", "Our DFT code, r²SCAN single point, 2 runs (14 atoms): 14 s (120 k-points, light settings) and 16 s (45 k-points, spin-polarised) on 4 vCPUs (AMD EPYC).", "Our DFT code, r²SCAN single point, 3 runs (14 atoms): from 9 s (120 k-points, spin-polarised, light settings) to 15 s (336 k-points) on 16 vCPUs (AMD EPYC), summing to 34 s.", "Our DFT code, r²SCAN relaxation, 2 runs (14 atoms): 17 s (150 k-points, 6 steps) and 23 s (336 k-points, 4 steps) on 16 vCPUs (AMD EPYC).", "Our DFT code, r²SCAN single point with band energies (14 atoms, 180 k-points, bands at 270 k-points): 21 s on 16 vCPUs (AMD EPYC).", "Our DFT code, r²SCAN single point with density of states (14 atoms, 80 k-points, 640-point k-mesh for the density of states): 13 s on 16 vCPUs (AMD EPYC).", "Our DFT code, r²SCAN+SOC single point with density of states (14 atoms, 80 k-points, 640-point k-mesh for the density of states): 50 s on 16 vCPUs (AMD EPYC).", "Together these used 45 vCPU-minutes."]}}